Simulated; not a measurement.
{"formula": "Ta2Co3Rh3", "space_group": "Pmmm", "property": "optical response and colour of a metal", "method": {"name": "r²SCAN", "program": "dft", "known_error": "In our tests on 21 metals, its reflectance near 633 nm missed the measured one by 4 percentage points in the median, but by 19 to 28 in copper, TiN and AuAl₂, and in an earlier test by 38 in VN."}, "notes": ["The spectrum is that of independent particles, without local fields or spin–orbit coupling. The free electrons' damping isn't calculated, but taken as 0.1 eV. The transitions between bands are smeared by 0.1 eV, and their lifetimes, which would smooth peaks and dips, are left out.", "A reflectance is a flat surface's at normal incidence, and the colour is that of its mirror reflection in daylight. They and ε are means over polarisations. The film is free-standing and has that mean ε, and the sunlight is AM1.5G. The sphere is far smaller than the wavelength, and a value for a range is a mean over photon energy.", "These are the figures of the magnetic order that is given, and can change much with that order. The plasma energy and colour can be far off if the moments are false.", "The lowest plasmon is taken as the first energy at which ε₁ rises through zero with an ε₂ under 2, or under 5 if that zero is sharp. The strongest peak of energy loss can lie far higher. Over 8 eV ε₁ often grazes zero, so the plasmon can be many eV wide, and another zero could have counted. Its energy hasn't been tested against measurement.", "The remaining notes are on the crystal's structure and ground state.", "r²SCAN puts the magnetic metals Cr, Fe and Co too low in energy beside many of their compounds, so one that has been made can seem unstable, most of all where that element is among its competing phases.", "r²SCAN can give a metal moments that are too large, or that the real one lacks, and can choose the wrong order."], "values": {"unscreened_plasma_energy_of_free_electrons_eV": 4.01, "least_unscreened_plasma_energy_over_polarisations_eV": 3.29, "polarisation_of_plasmon_and_onset": "along a", "lowest_plasmon_eV": 15.54, "interband_onset_eV": null, "reflectance_percent": {"450 nm": 62, "550 nm": 62, "633 nm": 60, "650 nm": 60}, "permittivity_at_633_nm": {"ε1": 21, "ε2": 40}, "interband_ε2": {"0.5 eV": 35, "0.75 eV": 24, "1 eV": 18, "1.25 eV": 23, "1.5 eV": 29, "2 eV": 40, "3 eV": 32, "5 eV": 10}, "colour_CIELAB": {"L*": 83, "a*": -1, "b*": 0, "C*": 1}, "sunlight_absorbed_by_an_opaque_piece_percent": 41, "daylight_through_a_10_nm_film_percent": 9, "width_of_hyperbolic_range_eV": 0.0, "absorption_of_a_small_sphere_in_water_um2_per_um3": {"400 to 700 nm": 6.5, "700 to 1350 nm": 2.6}, "mean_interband_ε2_from_800_to_2500_nm": 24}, "structure": {"cell": {"a": 3.708, "b": 3.769, "c": 7.68}, "sites": [["Ta", "2q", 0, 0, 0.2434], ["Co", "1b", 0.5, 0, 0], ["Co", "1e", 0, 0.5, 0], ["Co", "1g", 0, 0.5, 0.5], ["Rh", "1d", 0.5, 0, 0.5], ["Rh", "2t", 0.5, 0.5, 0.2421]], "relaxed_in": "r²SCAN", "starting_structure": "a calculated one from the Alexandria database"}, "ground_state": {"method": "r²SCAN", "program": "dft", "energy_above_hull_meV_per_atom": 20, "magnetic_order": "ferromagnetic"}, "notes_on_the_results": {"notes": ["The free electrons' plasma energy is 4.01 eV (4.3 along a, 4.3 along b and 3.3 along c). The plasmon is given for light polarised along a, where the crystal conducts best. That polarisation's ε₁ first rises through zero at 0.82 eV, but with an ε₂ of 23 that is too damped to count as a plasmon. The lowest zero that is sharp, or has little loss, is the plasmon at 15.54 eV.", "Up to 8 eV, the mean ε₂ of the transitions between bands has a local peak of 42 at 2.2 eV. For light polarised along a, the ε₂ of the transitions between bands is already over 1 at 0.3 eV, the lowest energy that is looked at, so no onset is given. A clear window, in which it stays under 1 just above the plasmon, is looked for only where the plasmon lies under 5 eV.", "Between 0.5 and 5 eV, a small sphere of it in water absorbs with its most prominent peak at 0.88 eV, where its cross-section for each volume is 3.5 μm² per μm³ and ε is 3.5 + 21i for the polarisation that absorbs most. By 5 eV that cross-section has risen further, to 44. The sphere's plasmon needs ε₁ near −3.5 and a small ε₂.", "From 2.69 eV to 3.02 eV, ε₁ is negative for one polarisation and positive for another, and that is the widest of several such stretches. But to count as hyperbolic it has to be larger in size than ε₂ in both, and no such range is 0.05 eV wide. Within that stretch it comes nearest at 2.77 eV, where ε is −4.8 + 42i along a, 3.4 + 33i along b and 0.37 + 30i along c."]}, "run_times": {"this_property": ["r²SCAN single point with independent-particle optics (8 atoms, 800 k-points, 400-point k-mesh for the optics, 141 bands, k·p interpolation between the k-points, spin-polarised): 71 s on 16 vCPUs (AMD EPYC)."]}}